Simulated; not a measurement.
{"formula": "ScV2Ru3", "space_group": "P4/mmm", "property": "magnetic ordering temperature, exchange couplings and magnons", "method": {"name": "r²SCAN linear response, with a classical Monte Carlo", "program": "The DFT code and UppASD 6.0.2"}, "notes": ["The spins are turned slightly, with all the electrons free to relax, and the energy is mapped on E = −Σ J e·e over pairs of unit vectors, so a positive J favours parallel spins.", "The model leaves out anisotropy, which can hold a collinear order against a small gain.", "The Curie–Weiss temperature is much rougher than an ordering temperature, and can have the wrong sign where couplings compete.", "A coupling's neighbours are the number of such pairs that an atom of its first site has, on average."], "caution": "Some of these results are doubtful; see the notes after them.", "values": {"curie_temperature_K": null, "mean_field_temperature_K": null, "curie_weiss_temperature_K": 82, "model_keeps_the_order": false, "magnon_bandwidth_meV": null, "mean_spins_with_what_they_induce_μB": {"V": 0.34}, "chief_couplings": [{"pair": "V–V", "distance_Å": 3.03, "neighbours": 5, "J_meV": 3.75}, {"pair": "V–V", "distance_Å": 4.29, "neighbours": 4, "J_meV": -0.88}, {"pair": "V–V", "distance_Å": 4.29, "neighbours": 4, "J_meV": 0.15}, {"pair": "V–V", "distance_Å": 5.25, "neighbours": 4, "J_meV": -0.82}, {"pair": "V–V", "distance_Å": 6.78, "neighbours": 4, "J_meV": -0.34}, {"pair": "V–V", "distance_Å": 6.78, "neighbours": 8, "J_meV": -0.02}, {"pair": "V–V", "distance_Å": 7.43, "neighbours": 8, "J_meV": 0.3}, {"pair": "V–V", "distance_Å": 8.58, "neighbours": 4, "J_meV": 0.49}, {"pair": "V–V", "distance_Å": 9.8, "neighbours": 8, "J_meV": 0.05}, {"pair": "V–V", "distance_Å": 10.06, "neighbours": 8, "J_meV": 0.48}]}, "structure": {"cell": {"a": 3.035, "c": 9.318}, "sites": [["Sc", "1a", 0, 0, 0], ["V", "2g", 0, 0, 0.3377], ["Ru", "1d", 0.5, 0.5, 0.5], ["Ru", "2h", 0.5, 0.5, 0.1875]], "relaxed_in": "r²SCAN", "starting_structure": "a calculated one from the Alexandria database"}, "ground_state": {"method": "r²SCAN", "program": "dft", "energy_above_hull_meV_per_atom": 15, "magnetic_order": "ferromagnetic", "kind_of_order_is_decided_in_this_method": false}, "notes_on_the_results": {"notes": ["In this calculation it is a metal.", "All of one atom's couplings add up to: V +21.1 meV. The model fades them out between 12 and 24 Å, and each sum is of the faded ones, though the chief couplings are given whole.", "Cooled in UppASD, the model ends in another collinear order, 0.33 meV per spin below this order. That gain is 3.0% of the cooled state's energy. In that state the V–V pairs at 9.80 Å that are parallel in this order have a mean cosine of −1.00, and the V–V pairs at 10.26 Å that are parallel in this order have a mean cosine of −1.00.", "In a classical Monte Carlo (UppASD) the cooled state orders at 64 K, against 84 K in mean field. Since that state isn't the collinear order that was calculated, neither of its temperatures is given as a value. Moments this small change their size as they turn, which the model leaves out, so the temperatures may be wrong by a factor of two or more.", "The response is on a k-mesh of 1,024 points, with a smearing of 0.1 eV.", "A metal's distant couplings converge slowly. In our test on 142 metals of up to 16 atoms, by the force theorem, a k-mesh 1.5 times as fine, with the couplings faded out by 36 Å, changed the mean-field temperature by a median 1%. It changed those stiffnesses and magnon speeds that we would give as values by a median 3%, and one in ten by over 14%, and it reversed the order's stability against small turns in 9 of the metals.", "The remaining notes are on the crystal's structure and ground state.", "The magnetic order is undecided, since the lowest states are too close to rank with confidence. DFT often gives a metal weak moments that the real one lacks, so this one's may not be real."]}, "run_times": {"this_property": ["r²SCAN single point (6 atoms, 243 k-points, spin-polarised, light settings): 7 s on 4 vCPUs (AMD EPYC).", "r²SCAN single point with exchange couplings (6 atoms, 1,024 k-points, spin-polarised): 4.8 min on 8 vCPUs (Intel Xeon).", "UppASD, classical Heisenberg Monte Carlo temperature scan with the model's ground state (2 spins and 1,357 couplings per cell, supercells of some thousands of spins): 11 min on 4 vCPUs (Intel Xeon).", "Together these used 82 vCPU-minutes."]}}